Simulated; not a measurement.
{"formula": "C4H10Sb", "space_group": "P-1", "property": "band gap", "method": {"name": "HSE06, without phonons or spin–orbit coupling, but for the values that name the coupling", "program": "dft", "known_error": ""}, "notes": ["The change that spin–orbit coupling makes to the gap is from HSE06 made self-consistent with it.", "Coordinates of k are in the reciprocal axes of the conventional cell."], "values": {"band_gap_eV": 1.88, "gap_type": "direct", "valence_top_at": "zone-boundary point k = (0.5, 0, 0)", "conduction_bottom_at": "zone-boundary point k = (0.5, 0, 0)", "least_direct_gap_eV": 1.88, "band_gap_with_spin_orbit_eV": 1.87, "least_direct_gap_with_spin_orbit_eV": 1.87}, "structure": {"cell": {"a": 6.341, "b": 8.704, "c": 11.503, "alpha": 109.9, "beta": 92.09, "gamma": 100.67}, "sites": [["C", "2i", 0.1079, 0.2224, 0.0238], ["C", "2i", 0.1771, 0.6631, 0.4776], ["C", "2i", 0.2168, 0.1522, 0.3416], ["C", "2i", 0.2427, 0.1535, 0.9192], ["C", "2i", 0.2696, 0.8164, 0.4464], ["C", "2i", 0.292, 0.6129, 0.7924], ["C", "2i", 0.3132, 0.5053, 0.8703], ["C", "2i", 0.3384, 0.0275, 0.261], ["Sb", "2i", 0.221, 0.2388, 0.7612], ["Sb", "2i", 0.2341, 0.7668, 0.2471], ["H", "2i", 0.065, 0.8202, 0.0067], ["H", "2i", 0.0036, 0.6202, 0.4492], ["H", "2i", 0.0475, 0.126, 0.3048], ["H", "2i", 0.1421, 0.359, 0.0601], ["H", "2i", 0.1238, 0.598, 0.7575], ["H", "2i", 0.1396, 0.1824, 0.1021], ["H", "2i", 0.1928, 0.9204, 0.4927], ["H", "2i", 0.2009, 0.017, 0.8806], ["H", "2i", 0.2195, 0.1523, 0.4367], ["H", "2i", 0.2164, 0.5335, 0.9486], ["H", "2i", 0.2007, 0.6888, 0.5777], ["H", "2i", 0.2537, 0.5586, 0.4317], ["H", "2i", 0.2882, 0.2796, 0.3473], ["H", "2i", 0.3311, 0.0263, 0.1656], ["H", "2i", 0.3526, 0.7459, 0.8461], ["H", "2i", 0.3835, 0.5808, 0.7118], ["H", "2i", 0.4148, 0.1892, 0.9525], ["H", "2i", 0.4428, 0.8578, 0.4748], ["H", "2i", 0.4808, 0.5246, 0.9074], ["H", "2i", 0.5093, 0.0601, 0.2964]], "relaxed_in": "r²SCAN+rVV10", "starting_structure": "a measured one from the Crystallography Open Database"}, "ground_state": {"method": "r²SCAN+rVV10", "program": "dft", "energy_above_hull_meV_per_atom": 109, "band_gap_eV": 1.5, "band_gap_with_spin_orbit_eV": 1.48, "magnetic_order": "none"}, "notes_on_the_results": {"notes": ["The conduction bands are as low at the zone-boundary point k = (0.5, −0.5, 0.5), to within 0.01 eV.", "The remaining notes are on the crystal's structure and ground state.", "Its volume ends 6% smaller than in the measured structure from which it began. The calculation leaves out thermal and zero-point expansion."]}, "run_times": {"this_property": ["HSE06 single point with band energies (60 atoms, 24 k-points, bands at 4 k-points): 53 s on 32 vCPUs (Intel Xeon).", "HSE06 single point with band energies (60 atoms, 8 k-points, bands at 1 k-point): 36 s on 16 vCPUs (Intel Xeon).", "HSE06+SOC single point with band energies (60 atoms, 8 k-points, bands at 1 k-point): 2.0 min on 32 vCPUs (Intel Xeon).", "Together these used 1.7 vCPU-hours."]}}